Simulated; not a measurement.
{"formula": "Mn3GaC2", "space_group": "P6_3/mmc", "property": "optical response and colour of a metal", "method": {"name": "r²SCAN", "program": "dft", "known_error": "In our tests on 21 metals, its reflectance near 633 nm missed the measured one by 4 percentage points in the median, but by 19 to 28 in copper, TiN and AuAl₂, and in an earlier test by 38 in VN."}, "notes": ["The spectrum is that of independent particles, without local fields or spin–orbit coupling. The free electrons' damping isn't calculated, but taken as 0.1 eV. The transitions between bands are smeared by 0.1 eV, and their lifetimes, which would smooth peaks and dips, are left out.", "A reflectance is a flat surface's at normal incidence, and the colour is that of its mirror reflection in daylight. They and ε are means over polarisations. The film is free-standing and has that mean ε, and the sunlight is AM1.5G. The sphere is far smaller than the wavelength, and a value for a range is a mean over photon energy.", "These are the figures of the magnetic order that is given, and can change much with that order. The plasma energy and colour can be far off if the moments are false.", "The lowest plasmon is taken as the first energy at which ε₁ rises through zero with an ε₂ under 2, or under 5 if that zero is sharp. The strongest peak of energy loss can lie far higher. Over 8 eV ε₁ often grazes zero, so the plasmon can be many eV wide, and another zero could have counted. Its energy hasn't been tested against measurement.", "The remaining notes are on the crystal's structure and ground state.", "r²SCAN can give a metal moments that are too large, or that the real one lacks, and can choose the wrong order."], "values": {"unscreened_plasma_energy_of_free_electrons_eV": 3.03, "least_unscreened_plasma_energy_over_polarisations_eV": 0.98, "polarisation_of_plasmon_and_onset": "across c", "lowest_plasmon_eV": 12.91, "interband_onset_eV": null, "reflectance_percent": {"450 nm": 51, "550 nm": 52, "633 nm": 54, "650 nm": 54}, "permittivity_at_633_nm": {"ε1": 7.5, "ε2": 26}, "interband_ε2": {"0.5 eV": 56, "0.75 eV": 28, "1 eV": 23, "1.25 eV": 23, "1.5 eV": 23, "2 eV": 25, "3 eV": 19, "5 eV": 12}, "colour_CIELAB": {"L*": 78, "a*": 1, "b*": 1, "C*": 2}, "sunlight_absorbed_by_an_opaque_piece_percent": 46, "daylight_through_a_10_nm_film_percent": 19, "width_of_hyperbolic_range_eV": 0.0, "absorption_of_a_small_sphere_in_water_um2_per_um3": {"400 to 700 nm": 11, "700 to 1350 nm": 4.2}, "mean_interband_ε2_from_800_to_2500_nm": 28}, "structure": {"cell": {"a": 2.925, "c": 16.991}, "sites": [["Mn", "2a", 0, 0, 0], ["Mn", "4f", "1/3", "2/3", 0.1279], ["Ga", "2b", 0, 0, 0.25], ["C", "4f", "1/3", "2/3", 0.5726]], "relaxed_in": "r²SCAN", "starting_structure": "a calculated one from the Open Quantum Materials Database"}, "ground_state": {"method": "r²SCAN", "program": "dft", "energy_above_hull_meV_per_atom": 47, "magnetic_order": "antiferromagnetic"}, "notes_on_the_results": {"notes": ["The free electrons' plasma energy is 3.03 eV (3.6 across c and 1.0 along c). The plasmon is given for light polarised across c, where the crystal conducts best. That polarisation's ε₁ first rises through zero at 0.87 eV, but with an ε₂ of 23 that is too damped to count as a plasmon. The lowest zero that is sharp, or has little loss, is the plasmon at 12.91 eV.", "For light polarised across c, the ε₂ of the transitions between bands is already over 1 at 0.3 eV, the lowest energy that is looked at, so no onset is given. A clear window, in which it stays under 1 just above the plasmon, is looked for only where the plasmon lies under 5 eV.", "At 633 nm, depending on the polarisation, it reflects 56% across c and 50% along c, a contrast of 6 points.", "The absorption of a small sphere of it in water has no strong, clear peak between 0.5 and 5 eV, but rises to 42 μm² per μm³ by 5 eV. The sphere's plasmon needs ε₁ near −3.5 and a small ε₂.", "From 0.3 eV, the lowest energy that is looked at, to 0.86 eV, ε₁ is negative for one polarisation and positive for another, and that is the widest of several such stretches. But to count as hyperbolic it has to be larger in size than ε₂ in both, and no such range is 0.05 eV wide. Within that stretch it comes nearest at 0.30 eV, where ε is −78 + 112i across c and 49 + 33i along c.", "The remaining notes are on the crystal's structure and ground state.", "Against the structure on which the magnetic orders were first compared, the lowest one's relaxation shifts atoms by up to 0.04 Å."]}, "run_times": {"this_property": ["r²SCAN single point with independent-particle optics (12 atoms, 867 k-points, 140 bands, k·p interpolation between the k-points, spin-polarised): 65 s on 16 vCPUs (AMD EPYC)."]}}